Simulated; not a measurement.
{"material": "amorphous SiO₂/largely crystalline HfO₂ with an oxide layer of 75% Ti and 25% Tb", "family": "dipole layers between amorphous silica and largely crystalline hafnia", "design": {"dopant": "Tb", "codopant": "Ti", "share": 75}, "added_cations_1e14_per_cm2": {"Tb": 1.81, "Ti": 5.44}, "method": "Learned potentials made this structure. NEP89 quenched the two films, and PET-MAD relaxed them, and then, with every mass set to 25 u, melted the middle of the stack at 5000 K, held it at 3200 K for 4.5 ps, cooled it to 1400 K in 9 ps and then to 100 K, and relaxed it. r²SCAN in our DFT code at 500 eV (PAW, Γ point, dipole correction) then relaxed it for up to 12 steps, towards 0.12 eV/Å. Atoms tagged 0 stayed where the potentials put them, and those tagged 2 moved as one body. The undoped stacks' and crystalline oxides' values were calculated beforehand in our DFT code, with the same PAW files. A threshold shift is the vacuum step of a blank, which is the same stack with a layer of HfO₂, less this stack's. The learned potential is poor for open 4f shells, so it melted Y in place of Tb, and only the DFT relaxation tells the two apart. There Tb is trivalent, with its 4f electrons held in the core, so their levels are left out of the gap.", "check_against_measurements": "This method missed its check: for six elements, differences between mean shifts were 0.32 V off, where 0.25 was allowed and predicting no change gives 0.44. That supports a large change's direction, and not its size. The other quantities are unchecked. No measured shift was compared for Tb. Measured with Ti alone, in other stacks: about +0.25 V for 1 nm of its oxide (Maeng et al., Applied Physics Letters 96, 082905, 2010).", "limits": "There is no silicon channel, gate metal or fixed charge, and the layer was put at the interface by hand. The potentials have no explicit long-range electrostatics. PET-MAD's energies favour large dipoles more than r²SCAN's do, so it probably exaggerates differences between layers. The slab's free faces can set its gap. The melt's height is fixed by an assumed volume for each oxide, which the added thickness mostly repeats.", "note": "This is one small glass. Its step scatters from glass to glass by 0.6 to 1.2 V, depending on the layer, so only the mean of many is a prediction. A state's shares are as our DFT code divides it among the atoms, and another division would give other shares.", "caution": "Some of these results are doubtful; see the notes after them.", "zero_of_the_shifts": "The blank only adds HfO₂ to HfO₂, which should shift nothing, yet its vacuum step lies 0.26 ± 0.05 V from that of the stack with no layer, for an unknown cause. So the zero of these shifts is unsure by about that much, and those from the blank were mostly more negative than the measured ones. This layer's mean shift is negative from the blank and positive from the stack with no layer, so the calculation doesn't show which way it moves a threshold.", "threshold_shift_of_all_cells_V": {"mean": -0.127, "standard_error": 0.06, "cells": 128, "mean_from_the_stack_with_no_layer": 0.138}, "r2SCAN": {"vacuum_step_hafnia_less_silica_eV": -0.915, "slab_gap_eV": 2.756, "highest_filled_state_shares": {"O": 0.93, "Si": 0.0, "Hf": 0.03, "Ti": 0.03, "Tb": 0.01}, "lowest_empty_state_shares": {"O": 0.18, "Si": 0.01, "Hf": 0.0, "Ti": 0.8, "Tb": 0.01}, "threshold_shift_V": -0.91, "largest_force_left_eV_per_angstrom": 0.096, "dopants": {"Tb": {"effective_coordination_number": 6.18, "oxygen_bond_angstrom": 2.322, "share_of_its_oxygens_on_Si": 0.5, "share_of_its_oxygens_on_Hf": 0.36}, "Ti": {"effective_coordination_number": 4.04, "oxygen_bond_angstrom": 1.856, "share_of_its_oxygens_on_Si": 0.38, "share_of_its_oxygens_on_Hf": 0.42}}, "Si_O_Si_bridges": 38, "oxygens_on_one_Si": 20, "O_O_bonds": 0}, "structure_from_the_learned_potentials": {"cell_angstrom": [10.5, 10.5, 29.0], "elements": "O Si O O O O O O Si Si O O O Si O O O Si O O Si O O O Si Si O Si Si Si Si O O O O O O Si Si O Si O Si O O O O O Si Si O O O Si O O O Si O O Si O Si O O Si Si O O O O O Hf O O O Hf O O O O O O O O O Hf O Hf O O O O O O O Hf O O O O O Hf O Hf O O O Hf O Hf Hf Hf O O O Hf O Hf Hf O O O Hf Hf O Hf O Hf O O Hf O O O Hf O Hf Hf Hf O Hf O O O O O O Ti Tb Ti O O O Ti O Ti O Ti O O Ti O O O Tb O", "tags": "11000011000111110101000110110001100010001001010111000100100101010110100021211122221122221212212211122111121222221212111121122122212211111212211111111111111111111111111", "positions_angstrom": [[2.74, 1.855, 12.086], [0.786, 1.131, 9.323], [7.84, 9.416, 5.703], [8.157, 5.403, 7.492], [1.144, 0.239, 5.949], [3.814, 4.537, 5.69], [7.26, 8.597, 10.047], [7.128, 0.843, 9.548], [5.002, 1.686, 6.225], [2.759, 5.348, 6.653], [5.724, 2.92, 5.479], [6.683, 4.559, 11.889], [5.293, 10.168, 10.66], [5.43, 1.545, 14.628], [0.631, 3.764, 12.373], [2.25, 5.43, 16.403], [7.448, 3.324, 9.0], [10.356, 2.509, 11.701], [1.737, 1.59, 8.072], [2.306, 9.92, 13.063], [8.158, 5.497, 5.864], [0.932, 2.723, 5.751], [3.029, 6.828, 6.071], [9.08, 4.976, 9.966], [8.403, 8.521, 11.236], [9.995, 9.21, 8.755], [9.756, 8.661, 10.282], [3.532, 3.021, 12.826], [6.322, 9.556, 6.269], [4.019, 7.942, 6.687], [8.679, 4.283, 8.542], [5.277, 5.522, 10.011], [8.416, 7.093, 12.088], [1.177, 5.092, 6.551], [6.14, 9.698, 7.887], [0.122, 8.522, 5.706], [8.74, 2.826, 11.781], [4.744, 5.787, 8.549], [5.435, 4.437, 5.934], [9.903, 0.354, 8.804], [1.257, 6.714, 16.013], [5.652, 0.36, 5.608], [0.051, 3.935, 6.329], [5.417, 2.73, 15.696], [9.838, 3.474, 7.724], [5.488, 2.741, 10.352], [8.956, 8.503, 7.742], [1.633, 0.212, 10.403], [1.787, 0.521, 12.024], [6.345, 2.191, 9.041], [4.578, 7.365, 8.123], [5.369, 8.294, 5.855], [9.338, 4.465, 5.375], [5.795, 7.014, 15.83], [8.583, 6.984, 5.464], [2.973, 9.179, 6.596], [0.282, 2.438, 10.132], [1.333, 9.26, 6.553], [5.412, 1.902, 7.77], [3.973, 4.23, 11.831], [9.041, 8.372, 6.121], [4.89, 8.245, 15.305], [1.845, 1.586, 6.452], [8.06, 9.785, 12.257], [5.596, 4.886, 7.496], [5.354, 4.269, 11.026], [6.335, 9.811, 9.501], [3.397, 1.702, 6.042], [0.003, 6.079, 15.141], [3.217, 5.222, 8.235], [0.969, 8.95, 8.11], [6.674, 5.241, 5.235], [6.445, 7.785, 23.339], [9.902, 1.956, 17.89], [10.401, 6.047, 23.712], [1.149, 6.203, 19.84], [3.212, 9.289, 14.822], [1.706, 3.911, 18.9], [2.343, 9.543, 23.759], [5.148, 9.534, 23.708], [2.661, 4.288, 21.935], [10.442, 4.298, 21.749], [9.912, 10.026, 17.77], [7.39, 0.823, 18.241], [2.343, 6.037, 23.753], [7.917, 0.788, 21.948], [6.443, 0.786, 23.335], [7.589, 9.539, 23.765], [10.487, 4.463, 19.693], [10.448, 0.79, 21.752], [2.018, 7.697, 15.036], [10.393, 2.55, 23.703], [2.667, 0.788, 21.944], [9.214, 9.529, 20.14], [5.198, 7.78, 21.75], [7.92, 7.793, 21.954], [2.86, 9.767, 18.42], [2.639, 2.519, 16.678], [1.747, 1.122, 18.822], [5.191, 4.284, 21.742], [2.337, 2.542, 23.754], [4.175, 9.529, 20.105], [5.72, 0.616, 19.604], [1.278, 9.333, 19.585], [2.591, 5.91, 18.478], [10.45, 7.804, 21.759], [9.6, 0.593, 14.919], [7.914, 4.294, 21.942], [3.781, 6.037, 22.226], [7.584, 2.539, 23.754], [9.032, 6.043, 22.238], [1.194, 4.291, 23.332], [10.389, 7.86, 19.44], [5.196, 0.781, 21.747], [6.478, 6.068, 19.885], [5.146, 6.03, 23.704], [5.226, 7.718, 19.526], [0.148, 3.113, 15.138], [7.798, 5.995, 18.406], [3.906, 4.057, 15.919], [5.142, 2.538, 23.701], [6.756, 4.218, 18.042], [4.052, 4.296, 18.014], [1.199, 7.793, 23.342], [1.194, 0.792, 23.337], [3.969, 5.935, 20.053], [3.783, 9.538, 22.231], [7.589, 6.036, 23.763], [9.027, 2.543, 22.229], [6.576, 2.518, 19.906], [10.399, 9.551, 23.723], [3.778, 2.538, 22.224], [4.272, 0.838, 18.263], [2.835, 3.725, 14.119], [9.368, 2.58, 20.136], [8.084, 2.707, 18.458], [6.542, 9.224, 19.174], [6.439, 4.287, 23.33], [10.379, 0.616, 19.484], [9.036, 9.543, 22.243], [2.668, 7.79, 21.947], [5.384, 4.221, 19.63], [3.992, 2.682, 20.094], [9.166, 6.111, 20.099], [6.181, 7.059, 17.46], [8.79, 7.719, 18.103], [5.004, 5.631, 15.564], [0.289, 1.109, 12.408], [8.47, 4.737, 11.71], [6.568, 0.997, 11.877], [0.494, 4.378, 14.127], [9.231, 4.524, 18.132], [0.973, 7.202, 17.554], [6.83, 0.866, 14.104], [8.36, 10.058, 14.451], [2.281, 10.008, 16.49], [8.125, 9.532, 17.813], [9.378, 8.468, 14.223], [2.949, 2.494, 18.461], [7.652, 9.524, 16.117], [9.195, 5.017, 13.391], [8.798, 6.84, 14.078], [3.579, 7.792, 18.269], [5.015, 2.306, 13.161], [4.314, 0.453, 14.845], [0.653, 1.235, 16.304], [7.26, 6.842, 15.034]]}, "structure_after_r2SCAN": {"cell_angstrom": [10.5, 10.5, 29.0], "elements": "O Si O O O O O O Si Si O O O Si O O O Si O O Si O O O Si Si O Si Si Si Si O O O O O O Si Si O Si O Si O O O O O Si Si O O O Si O O O Si O O Si O Si O O Si Si O O O O O Hf O O O Hf O O O O O O O O O Hf O Hf O O O O O O O Hf O O O O O Hf O Hf O O O Hf O Hf Hf Hf O O O Hf O Hf Hf O O O Hf Hf O Hf O Hf O O Hf O O O Hf O Hf Hf Hf O Hf O O O O O O Ti Tb Ti O O O Ti O Ti O Ti O O Ti O O O Tb O", "tags": "11000011000111110101000110110001100010001001010111000100100101010110100021211122221122221212212211122111121222221212111121122122212211111212211111111111111111111111111", "positions_angstrom": [[2.644, 1.854, 12.0], [0.767, 1.14, 9.292], [7.84, 9.416, 5.703], [8.157, 5.403, 7.492], [1.144, 0.239, 5.949], [3.814, 4.537, 5.69], [7.216, 8.582, 10.011], [7.162, 0.845, 9.504], [5.002, 1.686, 6.225], [2.759, 5.348, 6.653], [5.724, 2.92, 5.479], [6.609, 4.506, 11.911], [5.306, 10.246, 10.64], [5.297, 1.542, 14.547], [0.49, 3.767, 12.278], [2.079, 5.457, 16.204], [7.448, 3.324, 9.0], [10.264, 2.47, 11.64], [1.737, 1.59, 8.072], [2.242, 9.878, 12.928], [8.158, 5.497, 5.864], [0.932, 2.723, 5.751], [3.029, 6.828, 6.071], [9.083, 4.966, 9.964], [8.349, 8.512, 11.199], [9.995, 9.21, 8.755], [9.723, 8.671, 10.28], [3.444, 3.022, 12.713], [6.322, 9.556, 6.269], [4.019, 7.942, 6.687], [8.679, 4.283, 8.542], [5.301, 5.526, 10.0], [8.334, 7.079, 12.027], [1.177, 5.092, 6.551], [6.14, 9.698, 7.887], [0.122, 8.522, 5.706], [8.638, 2.744, 11.718], [4.744, 5.787, 8.549], [5.435, 4.437, 5.934], [9.903, 0.354, 8.804], [1.094, 6.75, 15.837], [5.652, 0.36, 5.608], [0.051, 3.935, 6.329], [5.276, 2.727, 15.619], [9.838, 3.474, 7.724], [5.481, 2.739, 10.313], [8.956, 8.503, 7.742], [1.608, 0.194, 10.331], [1.725, 0.506, 11.936], [6.356, 2.182, 9.022], [4.578, 7.365, 8.123], [5.369, 8.294, 5.855], [9.338, 4.465, 5.375], [5.639, 7.002, 15.641], [8.583, 6.984, 5.464], [2.973, 9.179, 6.596], [0.235, 2.437, 10.089], [1.333, 9.26, 6.553], [5.412, 1.902, 7.77], [3.878, 4.212, 11.696], [9.041, 8.372, 6.121], [4.777, 8.232, 15.058], [1.845, 1.586, 6.452], [7.991, 9.777, 12.211], [5.596, 4.886, 7.496], [5.312, 4.254, 10.991], [6.333, 9.836, 9.492], [3.397, 1.702, 6.042], [-0.164, 6.079, 15.014], [3.217, 5.222, 8.235], [0.969, 8.95, 8.11], [6.674, 5.241, 5.235], [6.198, 7.813, 23.112], [9.654, 1.984, 17.665], [10.154, 6.075, 23.485], [0.915, 6.217, 19.629], [3.098, 9.273, 14.677], [1.477, 3.928, 18.698], [2.096, 9.571, 23.532], [4.901, 9.562, 23.482], [2.414, 4.316, 21.708], [10.195, 4.326, 21.522], [9.702, 10.062, 17.563], [7.164, 0.84, 18.049], [2.096, 6.065, 23.526], [7.67, 0.816, 21.721], [6.196, 0.814, 23.108], [7.342, 9.567, 23.538], [10.249, 4.478, 19.464], [10.201, 0.818, 21.525], [1.853, 7.706, 14.837], [10.146, 2.578, 23.476], [2.42, 0.816, 21.717], [8.968, 9.564, 19.901], [4.951, 7.808, 21.524], [7.673, 7.821, 21.728], [2.628, 9.782, 18.246], [2.46, 2.545, 16.476], [1.49, 1.14, 18.548], [4.944, 4.312, 21.516], [2.09, 2.57, 23.527], [3.947, 9.554, 19.888], [5.487, 0.646, 19.397], [1.039, 9.37, 19.397], [2.368, 5.932, 18.292], [10.203, 7.832, 21.532], [9.442, 0.597, 14.737], [7.667, 4.322, 21.715], [3.534, 6.065, 21.999], [7.337, 2.567, 23.527], [8.785, 6.071, 22.012], [0.947, 4.319, 23.105], [10.17, 7.883, 19.245], [4.95, 0.809, 21.521], [6.255, 6.095, 19.677], [4.899, 6.058, 23.477], [5.008, 7.741, 19.309], [0.036, 3.117, 14.988], [7.583, 6.02, 18.198], [3.769, 4.069, 15.765], [4.895, 2.566, 23.474], [6.525, 4.26, 17.835], [3.837, 4.322, 17.826], [0.952, 7.821, 23.115], [0.947, 0.82, 23.11], [3.742, 5.965, 19.836], [3.536, 9.566, 22.004], [7.342, 6.064, 23.536], [8.78, 2.571, 22.002], [6.352, 2.547, 19.685], [10.152, 9.579, 23.496], [3.531, 2.566, 21.998], [4.037, 0.861, 18.067], [2.709, 3.742, 13.971], [9.128, 2.61, 19.906], [7.843, 2.729, 18.216], [6.316, 9.253, 18.991], [6.192, 4.315, 23.104], [10.138, 0.657, 19.274], [8.789, 9.571, 22.016], [2.421, 7.818, 21.72], [5.173, 4.253, 19.426], [3.764, 2.702, 19.877], [8.931, 6.119, 19.878], [5.95, 7.08, 17.273], [8.576, 7.744, 17.915], [4.848, 5.631, 15.338], [0.224, 1.078, 12.333], [8.396, 4.692, 11.67], [6.61, 1.104, 11.844], [0.433, 4.392, 14.023], [9.012, 4.558, 17.894], [0.778, 7.246, 17.36], [6.712, 0.883, 14.055], [8.218, 10.019, 14.341], [2.119, 9.99, 16.304], [7.917, 9.558, 17.659], [9.266, 8.439, 14.171], [2.724, 2.517, 18.261], [7.438, 9.506, 15.96], [9.094, 4.986, 13.311], [8.688, 6.816, 13.996], [3.362, 7.813, 18.055], [4.917, 2.326, 13.084], [4.172, 0.458, 14.74], [0.491, 1.208, 16.154], [7.142, 6.795, 14.934]]}, "notes_on_the_results": {"known_limit": "Where our DFT code holds a lanthanide's 4f shell in the core, it uses pslibrary's PAW files with an added f projector. That projector was set by agreement with VASP, so a repeat in VASP isn't wholly independent. "}, "run_times": ["melt and quench of 2 cells with the learned potential PET-MAD, 64 runs (167 atoms): 2,082 to 5,155 s each on 4 vCPUs (AMD EPYC, Intel Xeon).", "r²SCAN relaxation in our DFT code, 128 runs (167 atoms): 120 to 1,335 s each on 16 vCPUs (AMD EPYC, Intel Xeon).", "HSE06 single point in our DFT code, 4 runs (167 atoms): 457 to 1,070 s each on 16 vCPUs (AMD EPYC, Intel Xeon)."]}